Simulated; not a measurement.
{"formula": "RbZnIn2Br5", "space_group": "I4/mcm", "property": "effective masses", "method": {"name": "r²SCAN+rVV10 without spin–orbit coupling or phonons, as the bare bands' conductivity masses, averaged over each edge's carriers at 300 K", "program": "The DFT code and BoltzTraP2 26.3.1", "known_error": "In our tests against HSE06 with spin–orbit coupling, r²SCAN's mean masses were 8% off for the electrons of 12 semiconductors and 13% off for the holes of nine, which were mostly too light."}, "notes": ["A carrier's mass is the harmonic mean over directions.", "The distance to the next band is the least at one k-point, among the states within 0.1 eV of the edge.", "Spin–orbit coupling on its heavy atoms can change the masses markedly.", "Spin–orbit coupling splits a degenerate valence top, and can make the holes' density-of-states mass lighter.", "Coordinates of k are in the reciprocal axes of the conventional cell.", "The remaining notes are on the crystal's structure and ground state.", "The gap of a halide in r²SCAN+rVV10 is typically 25 to 35% too narrow, by our tests."], "values": {"electron_mass_mₑ": 0.64, "electron_masses_by_direction_mₑ": {"in the ab plane": 0.48, "along c": 1.8}, "electron_density_of_states_mass_mₑ": 0.97, "effective_density_of_conduction_states_at_300_K_per_cm3": 2.4e+19, "conduction_bottom_at": "zone-boundary point k = (0, 0, 1)", "distance_to_the_next_conduction_band_eV": 0.27, "hole_mass_mₑ": 0.71, "hole_masses_by_direction_mₑ": {"in the ab plane": 0.49, "along c": 6.4}, "hole_density_of_states_mass_mₑ": 1.8, "effective_density_of_valence_states_at_300_K_per_cm3": 5.8e+19, "valence_top_at": "zone-boundary point k = (0, 0, 1)", "distance_to_the_next_valence_band_eV": 0.0}, "structure": {"cell": {"a": 8.526, "c": 15.334}, "sites": [["Rb", "4a", 0, 0, 0.25], ["Zn", "4b", 0, 0.5, 0.25], ["In", "8h", 0.1528, 0.6528, 0], ["Br", "4c", 0, 0, 0], ["Br", "16l", 0.1569, 0.6569, 0.3476]], "relaxed_in": "r²SCAN+rVV10", "starting_structure": "a calculated one from the Alexandria database"}, "ground_state": {"method": "r²SCAN+rVV10", "program": "dft", "energy_above_hull_meV_per_atom": 0, "magnetic_order": "none"}, "notes_on_the_results": {"notes": ["Two bands meet at the valence top, to within 5 meV."]}, "run_times": {"this_property": ["r²SCAN+rVV10 single point with band energies, 6 runs (18 atoms, 16 k-points): from 5 s (bands at 18 k-points) to 51 s (bands at 320 k-points) on 16 vCPUs, summing to 2.5 min.", "r²SCAN+rVV10 single point with band energies (18 atoms, 16 k-points, bands at 1 k-point): 5 s on 4 vCPUs (AMD EPYC).", "BoltzTraP2, band interpolation and Boltzmann transport (18 atoms, 4 bands, 425 irreducible k-points): 10 s on 4 vCPUs (Intel Xeon).", "Together these used 41 vCPU-minutes."]}}